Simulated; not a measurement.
{"series": "Loss of X from TiCpX3 as a radical, in the gas", "what_changes": "the ligand X", "about": "These values are gathered from the members' own records, and the series may have further members that aren't given here. A pair of members is compared in the methods that have both. The methods disagree on it if two put it in opposite orders, each by more than any stated margin, and it's otherwise too close to tell if one is within that margin. Signs are counted likewise. A percentage is null where the mean size is within the margin. Agreement between methods doesn't show that they're right.", "quantities": [{"quantity": "the reaction's enthalpy at 298 K, in kJ/mol", "methods_and_checks": ["Single points, in Gaussian bases, on PBE0-D3(BJ) structures, with shared vibrational and spin–orbit terms. CCSD(T) is in a triple-zeta basis, with MP2's correction to quadruple zeta. A member may never have been made. The check that follows covers only the members that are marked as within it. On 30 measured transition metals' bond enthalpies (nearly all to F, Cl or methyl, and none of them to Zr or Hf), ωB97M-V is off by a mean of 18 kJ/mol (4.8%), and passes the marks that were set beforehand."], "members": [{"member": "TiCpH3 (X = H)", "ωB97M-V": 227.2, "PBE0-D3(BJ)": 224.2, "r²SCAN-D4": 246.8, "ωB97M(2)": 237.3, "CCSD(T)": 245.3}, {"member": "TiCpMe3 (X = Me)", "note": "It's within the check.", "ωB97M-V": 226.3, "PBE0-D3(BJ)": 227.2, "r²SCAN-D4": 236.3, "ωB97M(2)": 241.1, "CCSD(T)": 242.3}, {"member": "TiCpEt3 (X = Et)", "note": "It's within the check.", "ωB97M-V": 202.5, "PBE0-D3(BJ)": 196.9, "r²SCAN-D4": 198.7, "ωB97M(2)": 217.5, "CCSD(T)": 222.9}, {"member": "TiCpF3 (X = F)", "note": "It's within the check.", "ωB97M-V": 501.3, "PBE0-D3(BJ)": 502.6, "r²SCAN-D4": 545.3, "ωB97M(2)": 517.2, "CCSD(T)": 517.1}, {"member": "TiCpCl3 (X = Cl)", "note": "It's within the check.", "ωB97M-V": 330.2, "PBE0-D3(BJ)": 345.1, "r²SCAN-D4": 375.9, "ωB97M(2)": 359.7, "CCSD(T)": 354.3}, {"member": "TiCpBr3 (X = Br)", "note": "It's within the check. ωB97M-V's reaction energy is 44 kJ/mol below CCSD(T)'s 315 (both electronic), so the main value is unsure.", "ωB97M-V": 252.4, "PBE0-D3(BJ)": 279.8, "r²SCAN-D4": 309.2, "ωB97M(2)": 301.8, "CCSD(T)": 296.1}, {"member": "TiCpI3 (X = I)", "note": "It's within the check. ωB97M-V's reaction energy is 55 kJ/mol below CCSD(T)'s 261 (both electronic), so the main value is unsure.", "ωB97M-V": 173.4, "PBE0-D3(BJ)": 208.0, "r²SCAN-D4": 229.1, "ωB97M(2)": 237.2, "CCSD(T)": 228.0}, {"member": "TiCp(NH2)3 (X = NH2, amido)", "note": "ωB97M-V's reaction energy is 27 kJ/mol below CCSD(T)'s 338 (both electronic), so the main value is unsure.", "ωB97M-V": 296.2, "PBE0-D3(BJ)": 300.2, "r²SCAN-D4": 319.3, "ωB97M(2)": 321.8, "CCSD(T)": 322.9}, {"member": "TiCp(NMe2)3 (X = NMe2, dimethylamido)", "note": "ωB97M-V's reaction energy is 43 kJ/mol below CCSD(T)'s 310 (both electronic), so the main value is unsure.", "ωB97M-V": 254.2, "PBE0-D3(BJ)": 256.2, "r²SCAN-D4": 270.5, "ωB97M(2)": 290.6, "CCSD(T)": 296.8}, {"member": "TiCp(NEtMe)3 (X = NEtMe, ethylmethylamido)", "ωB97M-V": 259.5, "PBE0-D3(BJ)": 258.8, "r²SCAN-D4": 273.0, "ωB97M(2)": 296.1}, {"member": "TiCp(NEt2)3 (X = NEt2, diethylamido)", "ωB97M-V": 246.7, "PBE0-D3(BJ)": 243.1, "r²SCAN-D4": 256.3, "ωB97M(2)": 280.8}, {"member": "TiCp(OH)3 (X = OH, hydroxo)", "ωB97M-V": 373.6, "PBE0-D3(BJ)": 376.0, "r²SCAN-D4": 406.3, "ωB97M(2)": 395.0, "CCSD(T)": 396.9}, {"member": "TiCp(OMe)3 (X = OMe, methoxo)", "note": "ωB97M-V's reaction energy is 34 kJ/mol below CCSD(T)'s 374 (both electronic), so the main value is unsure.", "ωB97M-V": 325.5, "PBE0-D3(BJ)": 326.1, "r²SCAN-D4": 351.9, "ωB97M(2)": 353.2, "CCSD(T)": 359.8}, {"member": "TiCp(OEt)3 (X = OEt, ethoxo)", "note": "ωB97M-V's reaction energy is 37 kJ/mol below CCSD(T)'s 383 (both electronic), so the main value is unsure.", "ωB97M-V": 330.8, "PBE0-D3(BJ)": 330.9, "r²SCAN-D4": 355.7, "ωB97M(2)": 359.4, "CCSD(T)": 367.9}, {"member": "TiCp(OiPr)3 (X = OiPr, isopropoxo)", "ωB97M-V": 342.9, "PBE0-D3(BJ)": 341.3, "r²SCAN-D4": 365.7, "ωB97M(2)": 371.6}, {"member": "TiCp(OtBu)3 (X = OtBu, tert-butoxo)", "ωB97M-V": 339.2, "PBE0-D3(BJ)": 336.7, "r²SCAN-D4": 358.2, "ωB97M(2)": 365.2}], "agreement": {"margin": 4.0, "all methods": {"on_each_member's_sign": {"agree": 16, "disagree": 0}, "on_each_pair's_order": {"agree": 106, "disagree": 6, "too_close_to_tell": 8}}, "PBE0-D3(BJ) against ωB97M-V": {"on_each_member's_sign": {"agree": 16, "disagree": 0}, "on_each_pair's_order": {"agree": 111, "disagree": 3, "too_close_to_tell": 6}, "mean_difference": 4.45, "mean_absolute_difference_as_percent_of_the_mean_size": 2.2, "mean_absolute_difference_in_changes_between_members_as_percent_of_their_mean_size": 12.3}, "r²SCAN-D4 against ωB97M-V": {"on_each_member's_sign": {"agree": 16, "disagree": 0}, "on_each_pair's_order": {"agree": 109, "disagree": 4, "too_close_to_tell": 7}, "mean_difference": 26.0, "mean_absolute_difference_as_percent_of_the_mean_size": 9.1, "mean_absolute_difference_in_changes_between_members_as_percent_of_their_mean_size": 22.0}, "ωB97M(2) against ωB97M-V": {"on_each_member's_sign": {"agree": 16, "disagree": 0}, "on_each_pair's_order": {"agree": 112, "disagree": 2, "too_close_to_tell": 6}, "mean_difference": 29.0, "mean_absolute_difference_as_percent_of_the_mean_size": 9.9, "mean_absolute_difference_in_changes_between_members_as_percent_of_their_mean_size": 16.8}, "CCSD(T) against ωB97M-V": {"on_each_member's_sign": {"agree": 12, "disagree": 0}, "on_each_pair's_order": {"agree": 61, "disagree": 2, "too_close_to_tell": 3}, "mean_difference": 29.7, "mean_absolute_difference_as_percent_of_the_mean_size": 10.2, "mean_absolute_difference_in_changes_between_members_as_percent_of_their_mean_size": 14.5}}}, {"quantity": "the length of the bond that breaks, in Å", "methods_and_checks": ["Relaxed in PBE0-D3(BJ), in the DFT code. On 33 measured gas-phase bond lengths, PBE0-D3(BJ) is off by a mean of 0.009 Å (0.5%), and passes the marks that were set beforehand."], "members": [{"member": "TiCpH3 (X = H)", "PBE0-D3(BJ)": 1.711}, {"member": "TiCpMe3 (X = Me)", "PBE0-D3(BJ)": 2.082}, {"member": "TiCpEt3 (X = Et)", "PBE0-D3(BJ)": 2.094}, {"member": "TiCpF3 (X = F)", "PBE0-D3(BJ)": 1.769}, {"member": "TiCpCl3 (X = Cl)", "PBE0-D3(BJ)": 2.213}, {"member": "TiCpBr3 (X = Br)", "PBE0-D3(BJ)": 2.368}, {"member": "TiCpI3 (X = I)", "PBE0-D3(BJ)": 2.591}, {"member": "TiCp(NH2)3 (X = NH2, amido)", "PBE0-D3(BJ)": 1.907}, {"member": "TiCp(NMe2)3 (X = NMe2, dimethylamido)", "PBE0-D3(BJ)": 1.922}, {"member": "TiCp(NEtMe)3 (X = NEtMe, ethylmethylamido)", "PBE0-D3(BJ)": 1.934}, {"member": "TiCp(NEt2)3 (X = NEt2, diethylamido)", "PBE0-D3(BJ)": 1.935}, {"member": "TiCp(OH)3 (X = OH, hydroxo)", "PBE0-D3(BJ)": 1.84}, {"member": "TiCp(OMe)3 (X = OMe, methoxo)", "PBE0-D3(BJ)": 1.812}, {"member": "TiCp(OEt)3 (X = OEt, ethoxo)", "PBE0-D3(BJ)": 1.808}, {"member": "TiCp(OiPr)3 (X = OiPr, isopropoxo)", "PBE0-D3(BJ)": 1.829}, {"member": "TiCp(OtBu)3 (X = OtBu, tert-butoxo)", "PBE0-D3(BJ)": 1.813}]}]}